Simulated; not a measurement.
{"formula": "Ce4AmO9", "space_group": "Imm2", "property": "magnetic ground state among collinear orders", "method": {"name": "r²SCAN+U (U = 1 eV on Ce)", "program": "dft", "known_error": "On oxides and halides of Ce and uranium we have tested it on only two measured magnets, which are too few to give its error."}, "notes": ["The moments are spins alone, and a site's is that within a sphere whose radius is about 0.4 of its atom's shortest bond.", "A label such as Ce1 counts that element's sites, in the structure's order.", "The values with spin–orbit coupling rest on a further run, with no atom moved and the spins started along c. All the others leave it out.", "The polarisation is averaged over about 0.1 eV.", "One compound that might be among its lowest competing phases, Ce₅Am₁₁O₂₄ (structure by analogy, space group P1, with 40 atoms in its primitive cell), went uncalculated, so the energy above the hull may be too low.", "Nearly all the compounds of Am from which the hull is built are copies of like elements' compounds, so a missing competing phase is likelier than usual.", "A partly filled 5f shell has several states in r²SCAN, and a calculation can end in one that is up to 0.1 eV per atom above the lowest, with another gap and another ranking of the magnetic orders. In our tests against measurement, r²SCAN bound trivalent americium too weakly, by about 0.8 eV for each Am atom, and tetravalent by 0.4. So it can make americium divalent where it really isn't.", "The moments on americium are the spins alone, without the orbital moment. In trivalent americium, the usual kind, the orbital moment cancels the spin, so americium may really have no moment.", "The moment on Ce is the spin alone, without the orbital moment, which opposes the spin and is usually larger."], "caution": "Some of these results are doubtful; see the notes after them.", "values": {"magnetic_order": "ferromagnetic", "kind_of_order_is_decided_in_this_method": true, "net_moment_μB_per_formula_unit": 7.0, "magnetisation_T": 0.4, "site_moments_μB": {"Ce1": [0.4, 0.23], "Ce2": [0.39, 0.13], "Am": 5.31, "O1": -0.04, "O2": -0.04, "O3": -0.04}, "spin_polarisation_at_fermi_level_percent": 100, "whole_band_gap_of_the_insulating_spin_eV": 2.68, "with_spin_orbit": {"sizes_of_spin_moments_μB": {"Ce": {"from": 0.15, "to": 0.38}, "Am": 5.09}, "net_spin_moment_μB_per_formula_unit": 6.78}, "without_it_on_the_same_k_points": {"sizes_of_spin_moments_μB": {"Ce": {"from": 0.13, "to": 0.4}, "Am": 5.31}, "net_spin_moment_μB_per_formula_unit": 7.0}, "list_of_orders": [{"order": "parallel spins", "energy_meV_per_magnetic_atom": 0}, {"order": "spins opposed in none of the Am–Am pairs at 3.81 Å, none at 5.52 Å, all of the Ce1–Ce2 pairs at 6.87 Å and none of the Am–Ce2 pairs at 3.76 Å", "energy_meV_per_magnetic_atom": 10.7}, {"order": "spins opposed in none of the Am–Am pairs at 3.81 Å, half at 5.52 Å, 3/4 of the Ce1–Ce2 pairs at 6.87 Å and half of the Am–Ce2 pairs at 3.76 Å", "energy_meV_per_magnetic_atom": 24}, {"order": "spins opposed in all of the Am–Am pairs at 3.81 Å, none at 5.52 Å, half of the Ce1–Ce2 pairs at 6.87 Å and half of the Am–Ce2 pairs at 3.76 Å", "energy_meV_per_magnetic_atom": 37}]}, "structure": {"cell": {"a": 3.814, "b": 19.574, "c": 5.524}, "sites": [["Ce", "4d", 0, 0.199, 0], ["Ce", "4d", 0, 0.3931, 0.0066], ["Am", "2a", 0, 0, 0.9528], ["O", "2b", 0, 0.5, 0.2135], ["O", "4d", 0, 0.0861, 0.2453], ["O", "4d", 0, 0.104, 0.7436], ["O", "4d", 0, 0.2984, 0.2498], ["O", "4d", 0, 0.3025, 0.7532]], "relaxed_in": "r²SCAN+U (U = 1 eV on Ce)", "starting_structure": "a guess, made by putting other elements into another crystal's structure, with its cell estimated from like compounds, by learned potentials and a fit to DFT's volumes"}, "ground_state": {"method": "r²SCAN+U", "program": "dft", "energy_above_hull_meV_per_atom": 25}, "notes_on_the_results": {"notes": ["By their coarse meshes of k-points, the list's energies can be several meV off.", "Another structure of this formula, one built by analogy in space group I-4, lies 12 meV per atom below the crystal.", "This is the lowest state found from 25 collinear starts. The list's distances and energies, per Am, are from rougher runs with fewer k-points, on the structure relaxed from parallel spins. With the full k-points, and relaxed only where that promised a gain, the best other state lies 10.6 meV per Am higher. The list leaves out further states, from +25 up.", "In its magnetic order, a distortion strains the crystal by up to 0.2% and shifts atoms by up to 0.02 Å, which is averaged out in the structure that is given.", "The electrons with a U may settle in several states, and this is the lowest that a search found in this cell.", "It is a half-metal, with its gap in the minority spin. r²SCAN puts the filled 5f levels of americium too high and the empty ones too low, which can close a gap, and then makes its magnetic order and spin polarisation unreliable. Such salts are usually insulators, so the real crystal may well have a gap."]}}